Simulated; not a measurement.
{"defect": "Sn in place of Zn", "place": "2.7 Å into the amorphous InGaZn₄O₇ from interface 2, amorphous InGaZn₄O₇ over amorphous Al₂O₃", "stack": "amorphous Al₂O₃ on amorphous InGaZn₄O₇", "series": ["Sn on the Zn site of amorphous InGaZn₄O₇ in a stack of amorphous Al₂O₃ on amorphous InGaZn₄O₇, by its depth at interface 2, amorphous InGaZn₄O₇ over amorphous Al₂O₃"], "model": "The clean cell has 273 atoms and is 11.0 × 11.0 Å in the plane. It repeats 14 Å of amorphous InGaZn₄O₇ and 11 Å of amorphous Al₂O₃, with no vacuum. The periodic stack has 14 Å of amorphous InGaZn₄O₇ and 11 Å of amorphous Al₂O₃, with two abrupt interfaces and no hydrogen. Both glasses were melted and quenched together, with walls to keep their cations from mixing, on the learned potential NEP89, and then annealed on the learned potential PET-MAD, while a restraint kept the layers from polarising along the normal. This one was chosen from 10 that r²SCAN relaxed, by their energies, gaps, built-in fields and odd coordinations. r²SCAN aged it by keeping whichever of 490 local disturbances lowered it, and relaxed its atoms and its period at a fixed area. The disorder of so small a cell leaves a built-in field of about 0.6 V/nm in the amorphous Al₂O₃, in r²SCAN. It is one model of many possible local structures.", "method": "Plane-wave PAW DFT in our DFT code, with waves that fade out about a cutoff of 510 eV and end at 561, the one k-point (¼, ¼, ¼) and 0.01 eV of Gaussian smearing. The meta-GGA r²SCAN and the screened hybrid HSE06 each relaxed all the atoms, at a fixed lattice. The learned potential PET-MAD, which knows no charge, relaxed 54 starts near this site and proposed 20 forms. Rough neutral single points, and then the relaxed states' orbitals, suggested which charges could be stable with the Fermi level between about -0.3 and 2.7 eV on HSE06's scale below. No charge past ±4 was tried, nor past ±2 in a cell that differs from the clean one only by an O atom or an added H. r²SCAN relaxed the likeliest forms, and some that were built by rule, with the charge +2, +1, 0 or −1. In each charge that it held, it also relaxed any new form among the lowest two that another learned potential found from those forms and 32 or more distortions. That search had two rounds, whose starts and forms are counted together, repeats included. The second had more and other distortions, and handed up to twice as many forms to r²SCAN. HSE06 relaxed the lowest of them and further starts, with the charge +2, +1, 0 or −1. Each charge's lowest state was then solved again, in every functional, with a free spin and a search for lower electronic states. A charge counts only if it stays at the defect. Its periodic images are removed by this study's own solution of Komsa and Pasquarello's model, with a Gaussian charge and a fitted dipole between layers of calculated permittivity, lined up at the far atoms. As a check, HSE06 relaxed each state again in a cell of twice the area, without that search. A layer's band edges are calculated apart, in the same functional on a k-mesh, and lined up by the potential at its inner atoms. They are the bulk material's, and lack a thin layer's confinement, though a monolayer's are those of the lone sheet. A crystal's have r²SCAN's shift from spin–orbit coupling, which nothing else has, and a glass's lie in the tails of its bands. No energy has vibrations or temperature.", "known_errors": "Against 10 measured levels of dangling bonds at Si and SiC under SiO₂, HSE06 was 0.58 eV off on average (28% of the gap). That failed our check, as it did no better between like cases than predicting no change. On Si its +1/0 levels were on average 0.31 eV too low (28%), and its 0/−1 levels 0.13 eV too high (12%). On SiC those of a C adatom over a second-layer C, which may not be the measured centre, were 2.01 eV too high (62%). Against 46 measured levels of main-group defects in bulk crystals, placed in the middle of such stacks' channels, HSE06 gave a value for 43, and was 0.13 eV off on average (7% of the gap). That missed our marks, but beat predicting no change between like cases. Against 24 measured levels of transition metals placed likewise, HSE06 was 0.18 eV off on average (13% of the gap). That passed our check. Against 9 measured levels in insulators, which are less surely assigned, HSE06 gave a value for 7, and was 0.54 eV off on average (8% of the insulator's calculated gap), mostly too low. That missed our marks, but beat predicting no change between like cases. Against 36 measured valence offsets at insulators, HSE06 was 0.73 eV off on average (36% of their size), mostly too low. That missed our marks, but beat predicting no change between like cases. HSE06's isotropic hyperfine couplings were a median of 22% from 9 measured ones. That missed our marks, but beat predicting no change between like cases. A 4×4 k-mesh moved r²SCAN's formation energies of seven defects by up to 0.03 eV (about 1%) in a stack on Si that is 12 Å wide, and a Si vacancy's by 0.18 eV (about 5%) in one of 11 Å. The search for forms had one round unless the method says two, and it can miss a lower one, above all in a glass. After one round, a harder search put some charge over 0.1 eV lower in r²SCAN in 18 of 70 random defects, by 0.55 eV on average (19% of those formation energies) and up to 1.3. After two, a third round did so in 8 of 50 others, by 0.47 eV on average (23% of those formation energies) and up to 1.0. A state with fewer than two unpaired electrons had our DFT code's light search for lower electronic states, and its standard one lowered none of 180 such states. In 139 defects, VASP's r²SCAN levels on the same structures differed by 0.02 eV on average (0.8% of the first layer's HSE06 gap).", "notes": ["In a cell of twice the area, charge 0 relaxed to other bonds, which is part of its change there.", "A level within about 1 eV of an edge of amorphous InGaZn₄O₇ may be that of a carrier which the glass traps by itself, beside the defect.", "At a level outside the gap of amorphous InGaZn₄O₇, one of the two charges would in time give its carrier to those bands. It stays at the defect here, since this thin cell's gap is wider or its own atoms hold it."], "conventions": "Edges, levels and orbitals count from each functional's own valence edge of amorphous InGaZn₄O₇, where that layer comes nearest to the defect. A formation energy has the Fermi level there, and exchanges atoms with grey Sn and hcp Zn. A solid element has its r²SCAN structure, a dense k-mesh, and no spin unless it's Cr, Mn, Fe, Co or Ni. A hybrid's energy for a metal is a doubtful zero, as the program often warned there of an unstable state, and its search lowered Co and Ni by 0.1 to 0.3 eV an atom. Atoms keep their numbers in the clean stack. The near atoms' places count from the defect's centre, with z across the layers. Each is at its periodic image nearest that, so a bond may cross the cell's edge. An IAO charge is an atom's charge in our DFT code's intrinsic atomic orbitals. A distortion includes any shift of whole layers against each other, which so small a cell can exaggerate.", "the_site_in_the_clean_stack_in_HSE06": {"atoms": [{"atom": "Zn59", "bonds_angstrom": ["O 1.936", "O 1.944", "O 1.972", "O 1.981"], "bond_angles_degrees": [89.8, 109.5, 111.4, 111.6, 112.2, 120.9], "iao_charge": 1.46}]}, "band_edges_eV": {"HSE06": {"amorphous InGaZn₄O₇": {"valence": 0.0, "conduction": 2.47}, "amorphous Al₂O₃": {"valence": -0.18, "conduction": 5.26}}, "HISS": {"amorphous InGaZn₄O₇": {"valence": 0.0, "conduction": 3.4}, "amorphous Al₂O₃": {"valence": -0.27, "conduction": 6.23}}, "TASK": {"amorphous InGaZn₄O₇": {"valence": 0.0, "conduction": 2.25}, "amorphous Al₂O₃": {"valence": -0.36, "conduction": 5.75}}, "r²SCAN": {"amorphous InGaZn₄O₇": {"valence": 0.0, "conduction": 1.32}, "amorphous Al₂O₃": {"valence": -0.21, "conduction": 4.16}}}, "lowest held charges as the Fermi level rises through the gap of amorphous InGaZn₄O₇": {"HSE06": ["+2", "0"], "HISS": ["+2", "0"], "TASK": ["+2", "0"], "r²SCAN": ["+2"]}, "charge_transition_levels": [{"charges": "+2/+1", "eV": {"HSE06": 3.13, "HISS": 3.8, "TASK": 2.31, "r²SCAN": 2.12}, "against amorphous InGaZn₄O₇": {"over the conduction edge": ["HSE06", "HISS", "TASK", "r²SCAN"]}, "in_HSE06": {"both_charges_can_be_the_lowest": false, "mass_weighted_distortion_angstrom_root_u": 19.3, "note": "The two charges differ in their bonds, so the distortion and any relaxation energy include that rebonding, which may have a barrier.", "from the edges of amorphous InGaZn₄O₇, eV": {"over_valence": 3.13, "under_conduction": -0.66}, "from the edges of amorphous Al₂O₃, eV": {"over_valence": 3.31, "under_conduction": 2.13}, "at the fixed atoms of charge +1": {"vertical_level_eV": 0.45, "relaxation_energy_eV": 2.69}, "eV in a cell of twice the area": 2.98}}, {"charges": "+2/0", "eV": {"HSE06": 2.33, "HISS": 2.91, "TASK": 1.53, "r²SCAN": 1.41}, "against amorphous InGaZn₄O₇": {"in the gap": ["HSE06", "HISS", "TASK"], "over the conduction edge": ["r²SCAN"]}, "in_HSE06": {"both_charges_can_be_the_lowest": true, "mass_weighted_distortion_angstrom_root_u": 21.1, "note": "The two charges differ in their bonds, so the distortion and any relaxation energy include that rebonding, which may have a barrier.", "from the edges of amorphous InGaZn₄O₇, eV": {"over_valence": 2.33, "under_conduction": 0.14}, "from the edges of amorphous Al₂O₃, eV": {"over_valence": 2.51, "under_conduction": 2.93}, "eV in a cell of twice the area": 2.32}}, {"charges": "+1/0", "eV": {"HSE06": 1.52, "HISS": 2.02, "TASK": 0.74, "r²SCAN": 0.71}, "against amorphous InGaZn₄O₇": {"in the gap": ["HSE06", "HISS", "TASK", "r²SCAN"]}, "in_HSE06": {"both_charges_can_be_the_lowest": false, "mass_weighted_distortion_angstrom_root_u": 4.8, "note": "The two charges differ in their bonds, so the distortion and any relaxation energy include that rebonding, which may have a barrier.", "from the edges of amorphous InGaZn₄O₇, eV": {"over_valence": 1.52, "under_conduction": 0.95}, "from the edges of amorphous Al₂O₃, eV": {"over_valence": 1.7, "under_conduction": 3.74}, "at the fixed atoms of charge +1": {"vertical_level_eV": 2.61, "relaxation_energy_eV": 1.09}, "at the fixed atoms of charge 0": {"vertical_level_eV": 0.48, "relaxation_energy_eV": 1.04}, "eV in a cell of twice the area": 1.66}}], "U = E(q+1) + E(q−1) − 2E(q), in eV, by q": {"+1": {"HSE06": -1.61, "HISS": -1.78, "TASK": -1.57, "r²SCAN": -1.41}}, "charge_states": [{"charge": "+2", "formation_energy_eV": {"HSE06": -3.29, "HISS": -4.34, "r²SCAN": -1.61}, "in_HSE06": {"net_spin_moment_mu_B": 0, "atoms": [{"atom": "Sn274", "bonds_angstrom": {"O226": 1.963, "O97": 1.992, "O251": 1.999, "O95": 2.006, "O141": 2.089}, "iao_charge": 1.62}, {"atom": "Zn26", "bonds_angstrom": {"O141": 1.877, "O267": 1.9, "O84": 2.055}, "bond_angles_degrees": [79.3, 139.0, 141.6], "iao_charge": 1.53, "iao_charge_in_the_clean_stack": 1.51}, {"atom": "O226", "bonds_angstrom": {"Sn274": 1.963, "In20": 2.184, "In17": 2.254}, "bond_angles_degrees": [86.9, 129.8, 132.7], "iao_charge": -0.91, "iao_charge_in_the_clean_stack": -1.11}, {"atom": "Zn60", "bonds_angstrom": {"O93": 1.946, "O110": 1.955, "O79": 2.001, "O253": 2.151}, "bond_angles_degrees": [82.0, 85.1, 111.1, 113.4, 123.4, 124.6], "iao_charge": 1.47, "iao_charge_in_the_clean_stack": 1.47}, {"atom": "O80", "bonds_angstrom": {"Ga7": 1.857, "Zn37": 1.902, "Zn66": 1.956}, "bond_angles_degrees": [112.8, 115.8, 131.3], "iao_charge": -1.15, "iao_charge_in_the_clean_stack": -1.16}, {"atom": "O127", "bonds_angstrom": {"Al173": 1.812, "Al187": 1.851, "Al145": 1.9}, "bond_angles_degrees": [89.1, 91.2, 167.9], "iao_charge": -0.9, "iao_charge_in_the_clean_stack": -0.88}, {"atom": "Al182", "bonds_angstrom": {"O218": 1.768, "O268": 1.777, "O134": 1.794, "O227": 1.802}, "bond_angles_degrees": [85.0, 96.1, 100.8, 111.9, 132.2, 133.1], "iao_charge": 1.37, "iao_charge_in_the_clean_stack": 1.31}, {"atom": "O141", "bonds_angstrom": {"Zn26": 1.877, "Zn43": 2.069, "Sn274": 2.089, "Zn37": 2.103}, "bond_angles_degrees": [90.5, 91.7, 94.8, 99.9, 124.0, 140.8], "iao_charge": -1.19, "iao_charge_in_the_clean_stack": -1.21}], "new_bonds_angstrom": {"O95–Sn274": 2.01, "O97–Sn274": 1.99, "O127–Al187": 1.85, "O141–Sn274": 2.09, "O226–Sn274": 1.96, "O251–Sn274": 2.0}, "broken_bonds_angstrom": {"Zn26–O226": 2.35, "Zn60–O80": 2.66, "O127–Al182": 2.89, "O141–Al187": 3.23}, "largest_move_of_a_host_atom_angstrom": {"within 5 Å": 0.81, "beyond": 0.64}, "included_correction_for_periodic_images_eV": 0.15, "near_atoms_angstrom": {"Sn274": [-0.31, 0.32, -0.41], "O97": [0.21, -1.33, 0.59], "O226": [1.43, 0.75, -1.22], "O251": [-0.83, 1.47, 1.14], "O95": [-1.73, -0.81, -1.27], "Zn36": [1.06, -0.6, 2.23], "O141": [-1.12, 1.93, -1.46], "Zn33": [0.72, 2.56, 1.88], "In19": [1.0, -3.15, -0.45], "O99": [-2.71, -0.92, 1.78], "Zn35": [-2.12, 0.89, 2.54], "Zn50": [-3.39, -0.71, -0.05], "Zn37": [-2.4, 2.53, 0.1], "Zn26": [0.41, 2.5, -2.39], "Zn43": [-2.57, 0.69, -2.26], "In16": [-1.26, -2.55, 2.05], "Zn58": [-1.15, -2.01, -2.73], "In20": [2.95, -0.58, -2.04], "In17": [3.12, 2.09, -0.58], "O84": [2.25, 3.36, -2.1], "O79": [-3.74, 2.02, 2.18], "O267": [1.08, 2.51, -4.17], "O80": [-2.97, 4.34, 0.24], "Ga7": [-1.62, -5.39, 0.36], "Al187": [-2.96, 3.36, -3.69], "Zn60": [-3.79, 3.93, 2.74], "O93": [-2.28, 4.86, 3.55], "Zn66": [-4.91, 4.53, 0.12], "O253": [-3.99, 3.15, 4.74], "O127": [-3.75, 3.78, -5.31], "O110": [-5.42, 4.81, 2.1], "Al173": [-5.26, 2.94, -4.76], "Al145": [-2.34, 4.99, -5.72], "O218": [-3.91, 2.19, -8.01], "O268": [-2.27, 4.95, -7.51], "Al182": [-3.54, 3.91, -8.19], "O134": [-2.41, 3.71, -9.57], "O227": [-4.99, 4.94, -7.94]}}, "change of HSE06's formation energy in a cell of twice the area, eV": 0.1, "higher_forms_without_the_electronic_search": {"r²SCAN": [{"eV_higher": 0.28, "net_spin_moment_mu_B": 0, "new_bonds_angstrom": {"Zn39–O107": 2.28, "Zn50–O108": 2.29, "O95–Sn274": 1.96, "O97–Sn274": 1.96, "O226–Sn274": 1.94, "O251–Sn274": 1.98}, "broken_bonds_angstrom": {"Ga11–O108": 3.1, "In12–O108": 2.98, "Zn39–O89": 2.77, "Zn50–O95": 2.37, "Zn64–O90": 2.63}}, {"eV_higher": 0.31, "net_spin_moment_mu_B": 0, "new_bonds_angstrom": {"Zn39–O107": 2.25, "O95–Sn274": 1.97, "O97–Sn274": 1.95, "O226–Sn274": 1.94, "O251–Sn274": 1.98}, "broken_bonds_angstrom": {"Zn39–O89": 2.85}}]}}, {"charge": "+1", "formation_energy_eV": {"HSE06": -0.16, "HISS": -0.55, "r²SCAN": 0.51}, "in_HSE06": {"net_spin_moment_mu_B": 1, "atoms": [{"atom": "Sn274", "bonds_angstrom": {"O226": 1.98, "O95": 2.04, "O251": 2.041, "O97": 2.045, "Zn36": 2.784}, "iao_charge": 1.23}, {"atom": "In12", "bonds_angstrom": {"O253": 2.001, "O200": 2.094, "O105": 2.118, "O79": 2.148, "O90": 2.432}, "iao_charge": 1.08, "iao_charge_in_the_clean_stack": 1.08}, {"atom": "O108", "bonds_angstrom": {"Zn47": 2.013, "Ga11": 2.062, "In18": 2.163, "In21": 2.224}, "bond_angles_degrees": [93.8, 95.9, 108.8, 110.9, 117.2, 124.3], "iao_charge": -0.93, "iao_charge_in_the_clean_stack": -0.92}, {"atom": "In16", "bonds_angstrom": {"O86": 2.04, "O83": 2.06, "O99": 2.16, "O97": 2.19, "O71": 2.404}, "iao_charge": 1.14, "iao_charge_in_the_clean_stack": 1.14}, {"atom": "O271", "bonds_angstrom": {"Zn32": 2.041, "In13": 2.069, "In19": 2.112}, "bond_angles_degrees": [90.1, 115.7, 140.1], "iao_charge": -0.99, "iao_charge_in_the_clean_stack": -0.96}, {"atom": "Zn36", "bonds_angstrom": {"O85": 1.88, "O86": 1.909, "O131": 1.975, "Sn274": 2.784}, "bond_angles_degrees": [88.7, 103.6, 105.9, 107.0, 126.0, 127.4], "iao_charge": 1.42, "iao_charge_in_the_clean_stack": 1.49}, {"atom": "O97", "bonds_angstrom": {"Sn274": 2.045, "In19": 2.11, "In16": 2.19}, "bond_angles_degrees": [112.0, 117.1, 122.8], "iao_charge": -0.88, "iao_charge_in_the_clean_stack": -1.09}, {"atom": "Zn43", "bonds_angstrom": {"O95": 1.907, "O217": 1.935, "O235": 2.042, "O223": 2.083}, "bond_angles_degrees": [81.1, 81.5, 87.8, 97.6, 131.7, 146.8], "iao_charge": 1.52, "iao_charge_in_the_clean_stack": 1.5}], "new_bonds_angstrom": {"Zn36–Sn274": 2.78, "Zn43–O223": 2.08, "Zn43–O235": 2.04, "O95–Sn274": 2.04, "O97–Sn274": 2.05, "O226–Sn274": 1.98, "O251–Sn274": 2.04}, "broken_bonds_angstrom": {"In12–O108": 2.7, "In16–O271": 2.97, "Zn36–O97": 2.99, "Zn43–O89": 3.69, "Zn43–O117": 2.89, "Zn43–O141": 2.52, "Zn58–O235": 2.79}, "largest_move_of_a_host_atom_angstrom": {"within 5 Å": 1.24, "beyond": 0.29}, "hirshfeld_spins": {"Sn274": 0.26, "O97": 0.16, "Zn36": 0.15, "O251": 0.12}, "hyperfine_couplings_MHz": [{"atom": "Sn274", "isotope": "Sn-119", "isotropic": -5621.9, "principal_values": [-5949.2, -5468.8, -5447.5]}, {"atom": "O97", "isotope": "O-17", "isotropic": -96.5, "principal_values": [-152.8, -68.6, -68.3]}, {"atom": "O251", "isotope": "O-17", "isotropic": -88.2, "principal_values": [-128.8, -68.1, -67.6]}, {"atom": "Zn36", "isotope": "Zn-67", "isotropic": 102.2, "principal_values": [89.6, 94.7, 122.3]}], "localised_orbitals": [{"eV": 0.84, "spin": "up", "filling": 1.0, "share_on_the_near_atoms": 0.75, "largest_shares": {"Sn274": 0.22, "Zn36": 0.16, "O97": 0.14, "O251": 0.11}}, {"eV": 2.31, "spin": "down", "filling": 0.0, "share_on_the_near_atoms": 0.68, "largest_shares": {"Sn274": 0.18, "Zn36": 0.13, "O97": 0.12, "O251": 0.09}}], "included_correction_for_periodic_images_eV": 0.05, "near_atoms_angstrom": {"Sn274": [-0.09, 0.04, -0.08], "O226": [1.17, 0.84, -1.39], "O97": [-0.27, -1.98, 0.18], "O251": [-0.91, 1.63, 0.91], "O95": [-1.56, -0.48, -1.4], "Zn36": [1.11, -0.48, 2.37], "Zn58": [-0.99, -2.31, -2.03], "O99": [-2.73, -0.8, 1.61], "Zn33": [0.64, 2.65, 1.82], "Zn35": [-2.09, 0.98, 2.43], "Zn26": [0.43, 2.48, -2.34], "Zn50": [-3.38, -0.49, -0.45], "Zn37": [-2.36, 2.53, -0.27], "In16": [-1.42, -2.47, 1.98], "Zn43": [-1.53, 0.32, -3.13], "In19": [1.24, -3.34, -0.4], "In20": [2.87, -0.58, -2.09], "O85": [1.79, 1.15, 3.01], "O86": [-0.05, -1.7, 3.27], "O131": [2.9, -1.27, 2.63], "O271": [1.2, -3.84, 1.65], "In21": [4.23, -1.54, 0.94], "O83": [-2.52, -3.96, 1.06], "Ga11": [3.56, 0.56, 3.24], "O79": [-3.71, 2.1, 2.32], "O235": [-2.43, -1.21, -4.15], "O223": [-0.53, 0.51, -4.95], "In13": [1.87, -3.13, 3.47], "O217": [-2.77, 1.52, -4.01], "Zn47": [-5.08, 1.46, 1.04], "In18": [-4.29, -1.43, 2.97], "O71": [-2.84, -2.73, 3.89], "Zn32": [1.73, 5.25, 1.2], "O108": [5.25, -0.03, 2.21], "O200": [4.39, 2.3, 3.09], "O105": [-4.08, -0.17, 4.68], "In12": [-4.87, 1.71, 4.09], "O90": [4.18, 0.63, 5.06], "O253": [-3.79, 3.1, 5.03]}}, "change of HSE06's formation energy in a cell of twice the area, eV": -0.06}, {"charge": "0", "formation_energy_eV": {"HSE06": 1.36, "HISS": 1.47, "r²SCAN": 1.21}, "in_HSE06": {"net_spin_moment_mu_B": 0, "atoms": [{"atom": "Sn274", "bonds_angstrom": {"O226": 2.03, "O95": 2.066, "O251": 2.122, "O97": 2.232, "Zn36": 2.547}, "iao_charge": 0.92}, {"atom": "In16", "bonds_angstrom": {"O86": 2.054, "O83": 2.078, "O97": 2.141, "O99": 2.174}, "bond_angles_degrees": [89.9, 92.3, 99.5, 101.1, 104.7, 154.2], "iao_charge": 1.13, "iao_charge_in_the_clean_stack": 1.14}, {"atom": "O271", "bonds_angstrom": {"Zn32": 2.037, "In13": 2.072, "In19": 2.116}, "bond_angles_degrees": [90.3, 116.2, 140.6], "iao_charge": -0.99, "iao_charge_in_the_clean_stack": -0.96}, {"atom": "In19", "bonds_angstrom": {"O97": 2.076, "O69": 2.109, "O271": 2.116, "O120": 2.138, "O113": 2.227}, "iao_charge": 1.11, "iao_charge_in_the_clean_stack": 1.16}, {"atom": "O212", "bonds_angstrom": {"Al175": 1.787, "Ga7": 1.818}, "bond_angles_degrees": [130.0], "iao_charge": -0.91, "iao_charge_in_the_clean_stack": -0.87}, {"atom": "Zn36", "bonds_angstrom": {"O85": 1.905, "O86": 1.991, "O131": 2.002, "Sn274": 2.547}, "bond_angles_degrees": [86.5, 98.8, 107.2, 114.3, 119.6, 130.1], "iao_charge": 1.38, "iao_charge_in_the_clean_stack": 1.49}, {"atom": "O97", "bonds_angstrom": {"Zn58": 2.007, "In19": 2.076, "In16": 2.141, "Sn274": 2.232}, "bond_angles_degrees": [90.0, 99.0, 102.6, 112.1, 116.4, 135.2], "iao_charge": -0.95, "iao_charge_in_the_clean_stack": -1.09}, {"atom": "Zn43", "bonds_angstrom": {"O95": 1.881, "O217": 1.948, "O235": 2.018, "O223": 2.095}, "bond_angles_degrees": [80.7, 81.2, 86.6, 103.7, 129.9, 148.8], "iao_charge": 1.52, "iao_charge_in_the_clean_stack": 1.5}], "new_bonds_angstrom": {"Zn36–Sn274": 2.55, "Zn43–O223": 2.1, "Zn43–O235": 2.02, "Zn58–O97": 2.01, "O95–Sn274": 2.07, "O97–Sn274": 2.23, "O130–Al145": 2.25, "O226–Sn274": 2.03, "O251–Sn274": 2.12}, "broken_bonds_angstrom": {"In16–O271": 2.89, "In19–O212": 2.6, "Zn36–O97": 3.25, "Zn43–O89": 3.74, "Zn43–O117": 2.9, "Zn43–O141": 2.71, "Zn58–O235": 2.91}, "largest_move_of_a_host_atom_angstrom": {"within 5 Å": 1.27, "beyond": 0.51}, "localised_orbitals": [{"eV": 0.87, "spin": "both", "filling": 1.0, "share_on_the_near_atoms": 0.73, "largest_shares": {"Sn274": 0.21, "Zn36": 0.16, "O97": 0.15, "O251": 0.1}}], "included_correction_for_periodic_images_eV": 0.0, "near_atoms_angstrom": {"Sn274": [0.0, 0.0, 0.0], "O226": [1.2, 0.85, -1.4], "O95": [-1.51, -0.39, -1.36], "O251": [-0.95, 1.69, 0.87], "O97": [-0.43, -2.19, -0.01], "Zn36": [1.14, -0.45, 2.23], "Zn58": [-1.02, -2.38, -1.92], "O99": [-2.7, -0.82, 1.62], "Zn33": [0.53, 2.73, 1.75], "Zn35": [-2.06, 1.0, 2.39], "Zn50": [-3.31, -0.49, -0.43], "Zn26": [0.42, 2.45, -2.32], "In16": [-1.35, -2.5, 1.9], "Zn37": [-2.36, 2.5, -0.29], "Zn43": [-1.51, 0.26, -3.13], "In19": [1.26, -3.32, -0.42], "In20": [2.89, -0.56, -2.08], "O86": [-0.02, -1.71, 3.24], "O113": [0.97, -2.57, -2.5], "O85": [1.81, 1.11, 3.1], "O131": [2.92, -1.28, 2.63], "O120": [3.24, -2.52, -0.62], "O271": [1.21, -3.8, 1.64], "O83": [-2.52, -4.01, 1.09], "O212": [-0.77, -4.74, -1.22], "O235": [-2.44, -1.2, -4.17], "In13": [1.86, -3.08, 3.47], "O223": [-0.51, 0.48, -4.96], "O217": [-2.72, 1.5, -4.01], "O69": [2.29, -5.15, -0.61], "Ga7": [-1.61, -5.44, 0.24], "Zn32": [1.72, 5.27, 1.21], "Al175": [-1.04, -5.06, -2.96]}}, "change of HSE06's formation energy in a cell of twice the area, eV": 0.07, "higher_forms_without_the_electronic_search": {"HSE06": [{"eV_higher": 0.15, "net_spin_moment_mu_B": 0, "new_bonds_angstrom": {"In16–O95": 2.25, "Zn43–O223": 2.1, "Zn43–O235": 1.98, "Zn43–Sn274": 2.56, "Zn58–O212": 2.1, "O95–Sn274": 2.26, "O97–Sn274": 1.99, "O130–Al145": 2.13, "Al175–O214": 2.27, "O226–Sn274": 2.07, "O251–Sn274": 2.09}, "broken_bonds_angstrom": {"In16–O97": 2.55, "In19–O212": 2.97, "Zn43–O89": 3.79, "Zn43–O95": 3.19, "Zn43–O117": 2.98, "Zn43–O141": 3.02, "Zn58–O235": 2.84}}], "r²SCAN": [{"eV_higher": 0.1, "net_spin_moment_mu_B": 0, "new_bonds_angstrom": {"In16–O95": 2.34, "Zn43–O223": 2.06, "Zn43–O235": 2.04, "Zn43–Sn274": 2.54, "O95–Sn274": 2.26, "O97–Sn274": 2.01, "O226–Sn274": 2.09, "O251–Sn274": 2.09}, "broken_bonds_angstrom": {"Zn43–O89": 3.81, "Zn43–O95": 3.18, "Zn43–O117": 3.08, "Zn43–O141": 2.86}}, {"eV_higher": 0.55, "net_spin_moment_mu_B": 0, "new_bonds_angstrom": {"Zn43–O235": 2.0, "Zn43–Sn274": 2.6, "O95–Sn274": 2.36, "O97–Sn274": 2.04, "O226–Sn274": 2.09, "O251–Sn274": 2.11}, "broken_bonds_angstrom": {"Zn43–O89": 3.0, "Zn43–O141": 3.09, "Zn58–O235": 2.6}}, {"eV_higher": 0.64, "net_spin_moment_mu_B": 0, "new_bonds_angstrom": {"Zn43–O235": 2.04, "Zn43–Sn274": 2.6, "O95–Al189": 2.11, "O97–Sn274": 2.05, "O226–Sn274": 2.02, "O251–Sn274": 2.09}, "broken_bonds_angstrom": {"Zn43–O89": 2.89, "Zn43–O141": 2.98, "Zn58–O235": 2.41}}, {"eV_higher": 1.01, "net_spin_moment_mu_B": 0, "new_bonds_angstrom": {"Zn36–O251": 2.0, "Zn37–Sn274": 2.8, "Zn43–O223": 2.19, "Zn43–O235": 1.95, "Zn58–O212": 2.12, "O95–Sn274": 2.18, "O97–Sn274": 2.07, "O130–Al145": 2.2, "O226–Sn274": 2.06, "O251–Sn274": 2.05}, "broken_bonds_angstrom": {"In19–O212": 2.77, "Zn33–O72": 2.73, "Zn36–O97": 2.33, "Zn37–O251": 3.37, "Zn43–O89": 3.73, "Zn43–O117": 2.78, "Zn43–O141": 3.09, "Zn58–O235": 2.92, "Zn64–O90": 2.71}}]}}], "charges_tried_and_not_held": {"HSE06": {"−1": "an electron lay in the stack's own empty states, wholly or in part"}, "r²SCAN": {"−1": "an electron lay in the stack's own empty states, wholly or in part"}}, "agreement_of_the_functionals": {"formation_energies_of_one_sign": "2 of 3"}, "run_times": ["r²SCAN relaxation in our DFT code (273 atoms): 41 s on 16 vCPUs (AMD EPYC).", "search of the defect's forms with the learned potential PET-MAD, 2 runs (273 atoms): 194 to 334 s each on 16 vCPUs (AMD EPYC, Intel Xeon).", "r²SCAN single point with a search for lower states in our DFT code (273 atoms): 156 s on 16 vCPUs (AMD EPYC).", "r²SCAN rough single points on the proposed forms in our DFT code, 6 runs (273 atoms): 64 to 165 s each on 16 vCPUs (AMD EPYC, AMD EPYC 9755).", "r²SCAN relaxation in our DFT code, 22 runs (273 atoms): 13 to 34 s each on one H100.", "relaxations with a learned potential, and not DFT, 6 runs (273 atoms): 7 to 21 s each on one shared H100.", "r²SCAN single point with a search for lower states in our DFT code, 3 runs (273 atoms): 13 to 15 s each on one H100.", "HSE06 relaxation in our DFT code (273 atoms): 400 s on 16 vCPUs (AMD EPYC).", "HSE06 single point with a search for lower states in our DFT code (273 atoms): 607 s on 32 vCPUs (AMD EPYC).", "HSE06 relaxation in our DFT code, 8 runs (273 to 546 atoms): 18 to 108 s each on one H100.", "HSE06 single point with a search for lower states in our DFT code, 6 runs (273 atoms): 39 to 48 s each on one H100.", "HISS single point with a search for lower states in our DFT code, 3 runs (273 atoms): 53 to 56 s each on one H100.", "HISS single point with a search for lower states in our DFT code (273 atoms): 625 s on 32 vCPUs (AMD EPYC).", "TASK single point with a search for lower states in our DFT code, 3 runs (273 atoms): 13 to 16 s each on one H100.", "TASK single point with a search for lower states in our DFT code (273 atoms): 135 s on 16 vCPUs (AMD EPYC).", "HSE06 relaxation in our DFT code (546 atoms): 30 s on one H200."]}